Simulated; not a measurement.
{"formula": "Ni6Au2NS", "space_group": "R-3m", "property": "plasma frequency and Fermi velocity", "method": {"name": "r²SCAN", "program": "The DFT code and BoltzTraP2 26.3.1", "known_error": "In our tests on 28 metals, its plasma frequencies missed the measured ones by 13% in the median and were mostly too high, most of all in the magnets Fe and FeSn, at 1.7 and 2.6 times the measured."}, "notes": ["BoltzTraP2 interpolated the bands from 189 irreducible k-points. The sums over the Fermi surface are at 300 K, without spin–orbit coupling. The plasma frequency is Drude's, unscreened. All electrons are taken to have one mean free path λ, which isn't calculated. Correlations that make electrons heavier are left out."], "structure": {"cell": {"a": 5.437, "c": 14.328}, "sites": [["Ni", "18h", 0.1654, 0.8346, 0.071], ["Au", "6c", 0, 0, 0.2402], ["N", "3a", 0, 0, 0], ["S", "3b", 0, 0, 0.5]], "relaxed_in": "r²SCAN", "starting_structure": "a calculated one from the Alexandria database"}, "values": {"plasma_frequency_eV": 2.91, "rms_fermi_velocity_1e5_m_per_s": 2.27, "resistivity_times_mean_free_path_1e-16_ohm_m2": 14.6, "lowest_plasma_frequency_eV": 2.42, "highest_plasma_frequency_eV": 3.13, "resistivity_times_mean_free_path_along_best_axis_1e-16_ohm_m2": 12.5, "resistivity_times_mean_free_path_along_worst_axis_1e-16_ohm_m2": 21.7}, "ground_state": {"method": "r²SCAN", "program": "dft", "energy_above_hull_meV_per_atom": 74, "magnetic_order": "none"}, "notes_on_the_results": {"notes": ["The plasma frequency is 3.13 eV in the ab plane and 2.42 along c, with a root mean square of 2.91. On their own k-mesh, these sums have 0.77 states per eV and atom at the Fermi level.", "The resistivity times λ is 12.5 × 10⁻¹⁶ Ω m² in the ab plane and 21.7 along c, with a harmonic mean of 14.6."]}, "run_times": {"this_property": ["r²SCAN single point with band energies (10 atoms, 7×7×7 k-mesh, bands at 85 k-points): 16 s on 4 vCPUs (AMD EPYC).", "r²SCAN single point with band energies, 2 runs (10 atoms, 7×7×7 k-mesh): 8 s (bands at 189 k-points) and 14 s (bands at 320 k-points) on 16 vCPUs.", "BoltzTraP2, band interpolation and Boltzmann transport, 2 runs (10 atoms, 9 bands): 7 s (85 irreducible k-points) and 7 s (189 irreducible k-points) on 4 vCPUs (AMD EPYC).", "Together these used 7.9 vCPU-minutes."]}}